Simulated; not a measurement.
{"formula": "FrZnAmTe3", "space_group": "Cmcm", "property": "band gap", "method": {"name": "HSE06, without phonons or spin–orbit coupling", "program": "our DFT code", "known_error": "We have no test on such magnets, and in our tests on four magnetic dioxides of actinides HSE06 missed the measured gap by 0.3 eV on average."}, "notes": ["Whether the gap is direct is judged in the zone of the magnetic cell, which is twice as large as the crystal's primitive cell and folds its bands.", "With americium this gap may depend on the code: in our one test, of its diiodide, VASP's was 0.4 eV narrower than our DFT code's.", "HSE06 with spin–orbit coupling isn't set up here for magnets.", "Spin–orbit coupling, which is left out, splits a partly filled f shell, and may change this gap markedly.", "The remaining notes are on the crystal's structure and ground state.", "Nearly all the compounds of Am and Fr from which the hull is built are copies of like elements' compounds, so a missing competing phase is likelier than usual.", "A partly filled 5f shell has several states in r²SCAN, and a calculation can end in one that is up to 0.1 eV per atom above the lowest, with another gap and another ranking of the magnetic orders. In our tests, r²SCAN's volumes for metals with moments on americium ran from 4 to 15% too large. In our tests against measurement, r²SCAN bound trivalent americium too weakly, by about 0.8 eV for each Am atom, and tetravalent by 0.4. So it can make americium divalent where it really isn't.", "The ground state's moments on americium are the spins alone, without the orbital moments that spin–orbit coupling brings. In trivalent americium, the usual kind, the orbital moment cancels the spin, so americium may really have no moment.", "DFT can miss strong correlation in the 5f bands of americium, so the real states at the Fermi level may be quite different.", "r²SCAN+rVV10 can give a metal moments that are too large, or that the real one lacks, and can choose the wrong order."], "caution": "The crystal's structure or ground state is in some doubt; see the notes after the results.", "structure": {"cell": {"a": 4.454, "b": 16.916, "c": 11.926}, "sites": [["Fr", "4c", 0, 0.259, 0.25], ["Zn", "4c", 0, 0.5407, 0.25], ["Am", "4a", 0, 0, 0], ["Te", "4c", 0, 0.9456, 0.25], ["Te", "8f", 0, 0.3772, 0.5614]], "relaxed_in": "r²SCAN+rVV10", "starting_structure": "a guess, made by putting other elements into another crystal's structure, with its cell estimated from like compounds, by learned potentials and a fit to DFT's volumes"}, "values": {"band_gap_eV": 0.37, "gap_type": "indirect", "least_direct_gap_eV": 0.77, "band_gap_with_spin_orbit_eV": null}, "ground_state": {"method": "r²SCAN+rVV10", "program": "our DFT code", "energy_above_hull_meV_per_atom": 2, "band_gap_eV": 0.0, "band_gap_with_spin_orbit_eV": 0.0, "magnetic_order": "antiferromagnetic", "kind_of_order_is_decided_in_this_method": false}, "notes_on_the_results": {"notes": ["The remaining notes are on the crystal's structure and ground state.", "The magnetic order is undecided, since the lowest states are too close to rank with confidence.", "Spin–orbit coupling takes the ground state's density of states at the Fermi level from 0.41 to 0.51 per eV per atom."]}, "run_times": {"this_property": ["Our DFT code, HSE06 single point with band energies, 3 runs (24 atoms, 6 k-points, spin-polarised): from 39 min (bands at 3 k-points) to 47 min (bands at 5 k-points) on 32 vCPUs (Intel Xeon), summing to 2.2 h.", "Our DFT code, PBEsol+U single point, 2 runs (24 atoms, 4 k-points, spin-polarised): 56 s to 1.8 min each on 4 vCPUs (Intel Xeon).", "Our DFT code, PBEsol+U search for the lowest filling of the orbitals (24 atoms, 4 k-points, spin-polarised, light settings): 33 s on 16 vCPUs (AMD EPYC).", "Together these used 70 vCPU-hours."]}}